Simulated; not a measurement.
{"formula": "Sc2Cu4Ga3", "space_group": "Cmce", "property": "electric field gradients and quadrupole couplings", "method": {"name": "r²SCAN", "program": "dft", "known_error": "In our tests on 74 crystals, 83 quadrupole couplings of various elements lay typically 10% from the measured ones, and within 25% four times in five, though small ones can be far off."}, "notes": ["The gradients are for atoms at rest. Vzz is the tensor's principal value of largest size. A coupling is the size of eQVzz/h, for the isotope's tabulated quadrupole moment Q (Stone, IAEA, INDC(NDS)-0833, 2021). A site's number counts its element's sites in the structure's order."], "caution": "Some of these results are doubtful; see the notes after them.", "values": {"sites": {"Sc": {"Vzz_1e21_V_per_m2": 2.12, "asymmetry": 0.45, "isotope": "45Sc", "quadrupole_coupling_size_MHz": 11.3, "highest_NQR_line_MHz": 2.37}, "Cu1": {"Vzz_1e21_V_per_m2": 0.83, "asymmetry": 0.13, "Vzz_axis": "at 86° to its shortest bond (to Ga)", "isotope": "63Cu", "quadrupole_coupling_size_MHz": 4.43, "highest_NQR_line_MHz": 2.22}, "Cu2": {"Vzz_1e21_V_per_m2": 0.87, "asymmetry": 0.86, "Vzz_axis": "along a", "isotope": "63Cu", "quadrupole_coupling_size_MHz": 4.62, "highest_NQR_line_MHz": 2.58}, "Ga1": {"Vzz_1e21_V_per_m2": 1.82, "asymmetry": 0.44, "isotope": "69Ga", "quadrupole_coupling_size_MHz": 7.53, "highest_NQR_line_MHz": 3.88}, "Ga2": {"Vzz_1e21_V_per_m2": 5.31, "asymmetry": 0.69, "isotope": "69Ga", "quadrupole_coupling_size_MHz": 22.0, "highest_NQR_line_MHz": 11.8}}}, "structure": {"cell": {"a": 5.255, "b": 14.772, "c": 7.031}, "sites": [["Sc", "8f", 0, 0.0988, 0.3956], ["Cu", "8e", 0.25, 0.4281, 0.25], ["Cu", "8f", 0, 0.168, 0.0096], ["Ga", "4a", 0, 0, 0], ["Ga", "8e", 0.25, 0.2592, 0.25]], "relaxed_in": "r²SCAN", "starting_structure": "a calculated one from the Alexandria database"}, "ground_state": {"method": "r²SCAN", "program": "dft", "energy_above_hull_meV_per_atom": 67, "magnetic_order": "none"}, "notes_on_the_results": {"notes": ["At Cu1, a coarser mesh of k-points changes the gradient by 8%.", "By Löwdin's projections, Cu1's d orbitals hold 9.71 electrons, and dxy + dx²−y² − (dxz + dyz)/2 − dz² is −0.01, with z along the axis of Vzz; Cu2's d orbitals hold 9.69 electrons, and dxy + dx²−y² − (dxz + dyz)/2 − dz² is 0.00, with z along the axis of Vzz. These counts move charge from anions to cations, so they compare only between sites with like neighbours, and to about 0.03 electron. A positive imbalance makes Vzz more positive, but uneven p orbitals, which aren't counted, often outweigh it.", "At Sc, Ga1 and Ga2, a coarser mesh of k-points may change the gradient by up to a quarter, or by 0.04 × 10²¹ V/m² where it is small.", "Where the asymmetry is near 1, Vzz's sign and axis say little."]}, "run_times": {"this_property": ["r²SCAN single point with electric field gradients, 2 runs (18 atoms): 24 s (320 k-points) and 71 s (756 k-points) on 16 vCPUs (Intel Xeon).", "r²SCAN single point (18 atoms, 320 k-points): 51 s on 16 vCPUs (Intel Xeon).", "Together these used 39 vCPU-minutes."]}}